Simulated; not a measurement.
{"formula": "Ag6OsF12", "space_group": "R-3", "property": "altermagnetism and spin splitting", "method": {"name": "r²SCAN", "program": "dft", "known_error": "Its classing of a given order agreed with a second analysis for all 137 antiferromagnets in our tests, so it is as sure as the calculated order and structure."}, "notes": ["In the calculated order, spins are opposed in all of the Os–Os pairs at 6.74 Å and in none at 8.83 Å. The real crystal's pattern can be another.", "The values leave out spin–orbit coupling.", "The remaining notes are on the crystal's structure and ground state.", "The ground state's band edges weren't searched for again with spin–orbit coupling, so its gap with that may be too wide. The ground state's two gaps alone don't show whether spin–orbit coupling has inverted the bands.", "The magnetic orders were compared without spin–orbit coupling, which is strong on Os, and can change which is lowest.", "r²SCAN can choose the wrong magnetic order, or give one to a crystal that really has none."], "caution": "The crystal's structure or ground state is in some doubt; see the notes after the results.", "values": {"is_altermagnet": false, "largest_spin_moment_within_a_sphere_μB": 1.34}, "structure": {"cell": {"a": 10.183, "c": 9.89}, "sites": [["Ag", "18f", 0.0307, 0.243, 0.6412], ["Os", "3a", 0, 0, 0], ["F", "18f", 0.014, 0.2274, 0.3936], ["F", "18f", 0.0572, 0.175, 0.8922]], "relaxed_in": "r²SCAN", "starting_structure": "a calculated one from the Alexandria database"}, "ground_state": {"method": "r²SCAN", "program": "dft", "energy_above_hull_meV_per_atom": 28, "magnetic_order": "antiferromagnetic"}, "notes_on_the_results": {"notes": ["It isn't an altermagnet, since a translation takes one spin's atoms to the other's, which makes the two spins' bands the same at every k-point. None of the orders that were searched is one.", "The remaining notes are on the crystal's structure and ground state.", "Without a U, the gap in r²SCAN of a compound with moments on an open d shell can be several times too narrow."]}}